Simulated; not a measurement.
{"material": "amorphous Ta₂O₅", "defect": "Cr in place of Ta", "method": "These results are calculated by density functional theory, in the hybrid HSE06 unless a key names another functional. The film is modelled by 6 periodic cells, with no surface, which were chosen from 8 for a low energy and a wide gap. First the learned potential PET-MAD-S 1.6 quenched them from the melt at about 70 K/ps, with springs to keep hot anions from pairing. r²SCAN then aged each by keeping whichever of over 100 local disturbances lowered it, and r²SCAN+rVV10 relaxed it to zero stress. Plain r²SCAN then relaxed its atoms once more. Each site is a random Ta atom of a cell. The film only relaxes about the defect, and isn't melted or annealed with it, so an impurity that was there during growth may be bonded otherwise. Our plane-wave PAW DFT code relaxed each charge at fixed volume and spin, first in r²SCAN (500 eV) from distorted starts and from the neighbouring charges' structures, and then in HSE06 (450 eV) from the best of those, at Γ. Spin–orbit coupling and zero-point motion are left out. Charged cells have Kumagai and Oba's correction, and vertical levels that of Gake et al., both in our own code, with the film's dielectric constants from perturbation theory in r²SCAN, at Γ in one to three of its cells.", "known_error": "In our tests, mostly on vacancies, H and main-group guests in oxides and nitrides, a site's thermodynamic level in HSE06 moved by 0.05 eV in VASP at the same structures (root mean square), by 0.2 in a cell four times as large, and by 0.2 with 60% more starts, which moved a mean of six sites by 0.1. Most hardly moved, and a few by 1 eV or more. Those starts moved HSE06's vertical levels by 0.4 eV, and formation energies in both HSE06 and r²SCAN by 0.2, apart from two sites in Si₃N₄. Where we compared them, HSE06's gaps of such cells lay from about 1.5 eV under measured ones (SiO₂ and AlN) to about 1 over (Nb₂O₅), so whether a level near an edge is in a real film's gap isn't settled.", "check_against_measurements": "In HSE06, eleven vertical levels in amorphous oxides were 0.9 eV from measured absorption, photoemission and detrapping energies (root mean square), which misses our bar of 0.6, though an absorption also has the attraction that these leave out. The error in a change was 1.2 eV, against 2.1 for predicting none. HSE06's thermodynamic levels in two silicate glasses failed against redox potentials in melts: under 80% of pairs were in order, and changes were worse than predicting none. A melt compensates each charge and these cells don't, and the errors follow the defect's charge, by about 1 eV for each unit.", "definitions": "A level is the Fermi level at which two relaxed charges are equal in energy, whatever barrier lies between them. A vertical level keeps the atoms of its first charge, and has no attraction between electron and hole. Each method's edges are its own highest filled and lowest empty levels of the same cell with nothing added. They can be tail states, and they and the film's own traps can lie on the miscoordinated atoms that a fast quench leaves. U is the level at which a charge gains an electron less that at which it loses one. It is given only at sites where every carrier is on or beside the defect, and the spin on the Cr changes in both steps with no bond between anions made or broken, so its mean needn't be the difference of the mean levels. A carrier counts as spread if under about half of it lies in a sphere of 15 atoms' volume. So small a cell can't hold a shallow, hydrogen-like state. A state with no unpaired electron is spin-restricted. Each method has its own state of each charge, which is the lowest that it found, except that one with a spread carrier has to be 0.7 eV lower to count, and one with a carrier trapped elsewhere 0.5 eV. Charges that weren't tried can be lower, as the film itself can trap further carriers. A bond is any contact within 0.45 Å of the covalent radii's sum that no third atom bridges at over 80°. Formation energies have the Fermi level at the method's own valence edge, and exchange atoms with bcc Cr and bcc Ta. They leave out what the glass itself gained, where undoing the defect shows a gain. If the Cr held all the change, its formal valence would be the charge plus 5. An atom's spin or share is that in its Voronoi cell.", "charges_tried": ["+1", "0", "−1", "−2", "−3"], "site": "4 of 6", "place_angstrom": [9.4, 6.22, 4.26], "bonds_of_the_Ta_that_was_there_in_r2scan": "O at 1.92, O at 1.94, O at 1.96, O at 1.99, O at 2.03, O at 2.12 Å", "the_host_cells_atoms_by_number_of_bonds_in_r2scan": {"O": {"2": 60, "3": 15}, "Ta": {"4": 1, "5": 14, "6": 14, "7": 1}}, "structure_before_relaxing_made_from_the_r2scan_host": {"lattice_angstrom": [[11.385, -0.149, 0.019], [-0.15, 11.592, -0.033], [0.018, -0.032, 11.585]], "positions_angstrom": {"O1": [10.08, 2.67, 7.03], "O2": [6.6, 0.81, 3.03], "O3": [1.36, 6.99, 7.25], "O4": [3.78, 0.42, 7.86], "O5": [0.48, 7.33, 9.8], "O6": [8.26, 4.22, 11.68], "O7": [0.49, 2.14, 9.58], "O8": [6.89, 9.37, 9.47], "O9": [7.6, 3.61, 7.08], "O10": [2.51, 10.36, 0.51], "O11": [4.69, 9.65, 7.81], "O12": [7.02, 8.35, 1.96], "O13": [11.04, 9.82, 5.12], "O14": [7.84, -1.3, 3.63], "O15": [6.18, 9.3, 5.57], "O16": [6.3, 3.47, 1.63], "O17": [4.39, 12.11, 4.33], "O18": [3.3, 6.65, 11.03], "O19": [7.62, 5.57, 5.23], "O20": [2.9, 8.93, 9.8], "O21": [3.16, 3.26, 3.51], "O22": [10.96, 4.2, 2.57], "O23": [5.86, 11.61, 6.14], "O24": [5.0, 9.76, 3.15], "O25": [5.49, 5.91, 6.39], "O26": [0.71, 3.21, 4.6], "O27": [2.99, 5.38, 8.45], "O28": [10.39, 6.23, 0.28], "O29": [1.05, 8.03, 0.74], "O30": [7.23, 1.32, 10.94], "O31": [9.91, 0.61, 10.91], "O32": [1.83, 5.92, 3.08], "O33": [3.13, 7.97, 2.15], "O34": [2.7, 1.44, 5.53], "O35": [10.83, 11.57, 8.2], "O36": [8.93, 3.02, 9.53], "O37": [5.44, 6.15, 1.56], "O38": [9.92, 4.56, 5.12], "O39": [10.57, 9.06, 7.38], "O40": [4.81, 8.71, 12.05], "O41": [4.74, -0.13, -0.85], "O42": [8.76, 2.34, 4.22], "O43": [1.4, 4.73, 10.34], "O44": [5.26, 4.44, 10.68], "O45": [5.44, 7.28, 4.06], "O46": [7.19, 8.03, 7.38], "O47": [10.53, 6.99, 5.65], "O48": [8.61, 5.39, 2.57], "O49": [8.7, 2.24, 1.59], "O50": [7.46, 10.57, 0.38], "O51": [10.63, 3.26, 0.09], "O52": [1.69, 3.47, 1.33], "O53": [5.51, 6.9, 9.08], "O54": [4.97, 2.94, 6.67], "O55": [10.93, 4.89, 8.23], "O56": [8.29, 5.77, 8.56], "O57": [1.56, 8.15, 4.63], "O58": [6.59, 11.63, 8.61], "O59": [1.82, 9.71, 7.11], "O60": [1.99, 11.42, 9.68], "O61": [3.05, 2.33, 10.8], "O62": [9.18, 7.98, 10.01], "O63": [1.12, 0.97, 0.16], "O64": [9.67, 8.7, 1.1], "O65": [7.14, 6.5, 11.04], "O66": [0.72, 9.73, 2.76], "O67": [3.63, 1.03, 1.75], "O68": [6.24, 3.42, 4.28], "O69": [1.26, 0.86, 3.19], "O70": [10.63, 0.6, 5.22], "O71": [8.32, 10.63, 6.8], "O72": [10.82, 6.96, 3.08], "O73": [11.19, 9.85, 10.6], "O74": [8.25, 7.74, 4.51], "O75": [9.77, 11.05, 2.4], "Ta76": [10.14, 10.75, 6.67], "Ta77": [4.39, 1.2, 6.33], "Ta78": [9.17, 4.08, 8.09], "Ta79": [6.02, 10.81, 4.24], "Ta80": [3.07, 0.58, 0.01], "Ta81": [1.41, 4.15, 3.03], "Ta82": [7.3, 2.46, 2.95], "Ta83": [11.18, 10.98, 3.55], "Ta84": [1.27, 3.03, 11.06], "Ta85": [6.26, 4.25, 5.96], "Ta86": [4.24, 5.78, 9.75], "Ta87": [8.92, 2.14, 11.29], "Ta88": [6.42, 4.98, 0.48], "Ta89": [9.8, 4.78, 1.17], "Ta90": [3.02, 1.44, 3.56], "Ta91": [6.43, 11.18, 10.41], "Ta92": [1.08, 5.91, 8.8], "Ta93": [5.16, 7.96, 2.25], "Ta94": [10.33, 2.7, 5.2], "Ta95": [8.29, 9.75, 1.81], "Ta96": [1.19, 7.81, 2.8], "Ta97": [0.49, 8.29, 6.22], "Ta98": [10.72, 8.1, 11.14], "Ta99": [2.96, 10.22, 8.42], "Ta100": [6.54, 9.98, 7.49], "Ta101": [7.51, 7.32, 9.38], "Ta102": [2.94, 8.55, 11.71], "Ta103": [0.22, 0.26, 10.04], "Ta104": [6.63, 7.31, 5.51], "Cr105": [9.4, 6.22, 4.26]}}, "gap_in_hse06_ev": 5.05, "gap_in_r2scan_ev": 3.94, "levels": [{"charges": "+1/0", "above_valence_edge_in_hse06_ev": 1.95, "below_conduction_edge_in_hse06_ev": 3.1, "above_valence_edge_in_r2scan_ev": 1.67}, {"charges": "0/−1", "above_valence_edge_in_hse06_ev": 2.25, "below_conduction_edge_in_hse06_ev": 2.8, "above_valence_edge_in_r2scan_ev": 1.84}, {"charges": "−1/−2", "above_valence_edge_in_hse06_ev": 2.1, "below_conduction_edge_in_hse06_ev": 2.95, "above_valence_edge_in_r2scan_ev": 1.64}, {"charges": "−2/−3", "above_valence_edge_in_hse06_ev": 3.59, "below_conduction_edge_in_hse06_ev": 1.46, "above_valence_edge_in_r2scan_ev": 3.07}, {"charges": "0/−2", "above_valence_edge_in_hse06_ev": 2.17, "below_conduction_edge_in_hse06_ev": 2.88, "above_valence_edge_in_r2scan_ev": 1.74}], "vertical_levels": [{"from_charge": "+1", "to_charge": "0", "above_valence_edge_in_hse06_ev": 3.72, "below_conduction_edge_in_hse06_ev": 1.33}, {"from_charge": "0", "to_charge": "+1", "above_valence_edge_in_hse06_ev": 0.3, "below_conduction_edge_in_hse06_ev": 4.75}, {"from_charge": "0", "to_charge": "−1", "above_valence_edge_in_hse06_ev": 3.66, "below_conduction_edge_in_hse06_ev": 1.39}, {"from_charge": "−1", "to_charge": "0", "above_valence_edge_in_hse06_ev": 0.85, "below_conduction_edge_in_hse06_ev": 4.21}, {"from_charge": "−1", "to_charge": "−2", "above_valence_edge_in_hse06_ev": 4.83, "below_conduction_edge_in_hse06_ev": 0.22}, {"from_charge": "−2", "to_charge": "−1", "above_valence_edge_in_hse06_ev": 0.51, "below_conduction_edge_in_hse06_ev": 4.54}, {"from_charge": "−2", "to_charge": "−3", "above_valence_edge_in_hse06_ev": 5.28, "below_conduction_edge_in_hse06_ev": -0.23, "notes_on_hse06": ["Here it lies within the conduction band."]}, {"from_charge": "−3", "to_charge": "−2", "above_valence_edge_in_hse06_ev": 1.68, "below_conduction_edge_in_hse06_ev": 3.37}], "u_by_charge_in_hse06_ev": {"0": 0.3, "−1": -0.15, "−2": 1.49}, "states_in_hse06": [{"charge": "+1", "unpaired_electrons": 0, "lowest_of_the_charges_tried_at_fermi_levels": "below 1.95 eV", "formation_energy_in_r2scan_ev": 3.19, "correction_included_in_hse06_ev": 0.0, "bonds_of_the_added_Cr": "O at 1.53, O at 1.64, O at 1.67, O at 1.67 Å", "unpaired_electrons_tried_in_either_method": [0], "starts": {"HSE06": 1, "r²SCAN": 10}, "largest_force_ev_per_angstrom": 0.016, "relaxed_positions_of_atoms_that_moved_over_0.15_angstrom": {"O1": [9.73, 3.23, 6.58], "O2": [6.79, 1.02, 3.29], "O3": [1.51, 6.99, 7.35], "O6": [8.15, 4.07, 11.26], "O9": [7.26, 3.69, 7.48], "O16": [6.05, 3.29, 1.56], "O19": [7.69, 5.66, 5.86], "O21": [2.99, 3.31, 3.55], "O22": [10.87, 4.37, 2.38], "O25": [5.3, 5.99, 6.2], "O26": [0.5, 3.5, 4.58], "O27": [2.96, 5.24, 8.57], "O28": [10.18, 6.24, 0.29], "O32": [1.75, 5.99, 2.94], "O33": [3.26, 8.04, 2.21], "O36": [9.11, 2.82, 9.29], "O38": [9.49, 5.37, 4.19], "O39": [10.69, 8.89, 7.39], "O42": [9.06, 2.59, 3.91], "O45": [5.72, 7.33, 4.0], "O47": [10.79, 6.87, 5.75], "O48": [8.02, 4.89, 2.02], "O49": [8.62, 2.27, 1.41], "O52": [1.57, 3.37, 1.35], "O54": [4.89, 2.96, 6.5], "O56": [8.31, 5.85, 8.72], "O57": [1.7, 8.11, 4.67], "O66": [1.02, 9.84, 2.81], "O68": [6.56, 3.65, 4.35], "O69": [1.16, 1.0, 3.33], "O71": [8.39, 10.53, 6.9], "O72": [10.82, 7.37, 3.17], "O74": [8.46, 7.75, 4.64], "Ta76": [10.19, 10.57, 6.75], "Ta78": [9.01, 4.19, 8.12], "Ta81": [1.28, 4.23, 2.94], "Ta82": [7.33, 2.7, 2.83], "Ta87": [8.82, 2.1, 11.1], "Ta88": [6.5, 4.92, 0.62], "Ta89": [9.64, 4.66, 0.99], "Ta93": [5.35, 7.97, 2.23], "Ta94": [10.38, 2.41, 5.11], "Ta96": [1.44, 7.91, 2.75], "Ta97": [0.82, 8.33, 6.31], "Ta101": [7.42, 7.34, 9.51], "Cr105": [9.84, 6.84, 4.41]}}, {"charge": "0", "unpaired_electrons": 1, "carriers": "on or beside the defect", "lowest_of_the_charges_tried_at_fermi_levels": "above 1.95 eV and below 2.17 eV", "formation_energy_in_r2scan_ev": 4.86, "bonds_of_the_added_Cr": "O at 1.54, O at 1.68, O at 1.78, O at 1.79 Å", "atoms_with_most_spin": [{"atom": "Cr105", "spin": 1.01}, {"atom": "O72", "spin": -0.14, "from_the_added_atom_angstrom": 1.5, "bonds": "Cr at 1.54 Å"}], "other_minima": [{"uncorrected_energy_over_this_in_hse06_ev": 0.07, "unpaired_electrons": 1}], "unpaired_electrons_tried_in_either_method": [1], "starts": {"HSE06": 2, "r²SCAN": 15}, "largest_force_ev_per_angstrom": 0.031, "relaxed_positions_of_atoms_that_moved_over_0.15_angstrom": {"O1": [9.99, 2.77, 6.6], "O2": [6.7, 1.04, 3.17], "O3": [1.54, 7.0, 7.29], "O5": [0.43, 7.19, 9.8], "O6": [8.18, 4.1, 11.24], "O9": [7.4, 3.35, 7.35], "O12": [7.2, 8.44, 2.04], "O13": [11.12, 9.69, 5.23], "O15": [6.12, 9.44, 5.6], "O16": [6.04, 3.27, 1.45], "O17": [4.29, 12.26, 4.29], "O19": [8.53, 5.01, 5.83], "O21": [2.64, 3.21, 3.56], "O22": [10.7, 3.99, 2.38], "O24": [5.14, 9.9, 3.08], "O25": [5.86, 5.89, 6.27], "O26": [0.55, 1.5, 3.6], "O28": [10.27, 6.23, 0.4], "O30": [7.2, 1.32, 10.76], "O31": [9.86, 0.55, 10.78], "O32": [1.31, 6.08, 2.91], "O33": [3.26, 8.12, 2.19], "O34": [2.57, 1.46, 5.61], "O35": [10.92, 11.39, 8.21], "O36": [9.16, 2.9, 9.2], "O38": [11.65, 3.75, 4.71], "O39": [10.63, 8.81, 7.39], "O42": [8.98, 2.53, 3.96], "O46": [7.07, 8.1, 7.46], "O47": [10.82, 6.79, 5.68], "O48": [7.97, 4.79, 2.0], "O49": [8.65, 2.26, 1.33], "O50": [7.46, 10.71, 0.47], "O51": [10.56, 3.27, -0.12], "O52": [1.51, 3.59, 1.25], "O54": [4.93, 3.05, 6.38], "O55": [10.96, 4.87, 8.04], "O57": [1.77, 8.16, 4.65], "O66": [0.14, 9.24, 2.85], "O67": [3.39, 1.14, 1.83], "O68": [6.61, 3.71, 4.2], "O69": [1.95, -0.5, 3.5], "O70": [10.5, 0.3, 5.33], "O71": [8.32, 10.53, 6.95], "O72": [9.7, 6.11, 3.38], "O74": [8.24, 7.51, 4.92], "Ta76": [10.14, 10.51, 6.79], "Ta78": [9.16, 4.07, 7.79], "Ta79": [6.05, 11.03, 4.17], "Ta81": [1.13, 4.22, 2.98], "Ta82": [7.36, 2.7, 2.68], "Ta83": [11.3, 10.88, 3.67], "Ta85": [6.46, 4.15, 5.98], "Ta87": [8.87, 2.15, 10.97], "Ta89": [9.64, 4.62, 0.99], "Ta90": [2.66, 1.29, 3.64], "Ta93": [5.39, 8.05, 2.18], "Ta94": [10.5, 2.26, 4.89], "Ta95": [8.42, 9.93, 1.83], "Ta96": [1.49, 7.95, 2.76], "Ta97": [0.74, 8.29, 6.24], "Ta104": [6.52, 7.57, 5.56], "Cr105": [9.45, 6.21, 4.9]}}, {"charge": "−1", "unpaired_electrons": 2, "carriers": "on or beside the defect", "formation_energy_in_r2scan_ev": 6.7, "correction_included_in_hse06_ev": 0.11, "bonds_of_the_added_Cr": "O at 1.62, O at 1.77, O at 1.81, O at 1.88 Å", "atoms_with_most_spin": [{"atom": "Cr105", "spin": 1.86}], "other_minima": [{"uncorrected_energy_over_this_in_hse06_ev": 0.1, "unpaired_electrons": 2}], "unpaired_electrons_tried_in_either_method": [0, 2], "starts": {"HSE06": 2, "r²SCAN": 23}, "largest_force_ev_per_angstrom": 0.013, "relaxed_positions_of_atoms_that_moved_over_0.15_angstrom": {"O1": [9.99, 2.74, 6.6], "O2": [6.67, 1.01, 3.13], "O3": [1.51, 7.01, 7.28], "O5": [0.41, 7.18, 9.8], "O6": [8.26, 4.19, 11.35], "O9": [7.39, 3.33, 7.39], "O12": [7.16, 8.44, 2.02], "O13": [11.14, 9.72, 5.23], "O15": [6.13, 9.44, 5.57], "O16": [6.02, 3.25, 1.39], "O17": [4.28, 12.24, 4.29], "O19": [8.5, 4.92, 5.81], "O21": [2.66, 3.18, 3.56], "O22": [10.77, 3.72, 2.41], "O24": [5.12, 9.89, 3.06], "O25": [5.85, 5.86, 6.25], "O26": [0.55, 1.47, 3.61], "O28": [10.29, 6.2, 0.45], "O30": [7.28, 1.36, 10.73], "O32": [1.31, 6.06, 2.91], "O33": [3.24, 8.11, 2.18], "O35": [10.89, 11.38, 8.24], "O36": [9.18, 3.0, 9.22], "O38": [11.68, 3.73, 4.75], "O39": [10.56, 8.78, 7.36], "O41": [4.79, -0.05, -0.69], "O42": [8.92, 2.53, 3.98], "O43": [1.38, 4.65, 10.21], "O47": [10.79, 6.8, 5.51], "O48": [7.88, 4.76, 2.1], "O49": [8.64, 2.28, 1.35], "O51": [10.6, 3.32, -0.05], "O52": [1.61, 3.68, 1.23], "O54": [4.97, 3.02, 6.41], "O55": [10.96, 4.89, 7.99], "O57": [1.79, 8.17, 4.64], "O58": [6.42, 11.67, 8.6], "O66": [0.13, 9.23, 2.85], "O67": [3.4, 1.14, 1.82], "O68": [6.52, 3.64, 4.21], "O69": [1.94, -0.52, 3.48], "O70": [10.48, 0.31, 5.32], "O71": [8.32, 10.54, 6.94], "O72": [9.81, 5.93, 3.11], "O74": [8.13, 7.4, 4.78], "Ta76": [10.14, 10.52, 6.8], "Ta78": [9.16, 4.09, 7.74], "Ta79": [6.04, 11.01, 4.16], "Ta81": [1.16, 4.19, 2.99], "Ta82": [7.3, 2.68, 2.67], "Ta83": [11.29, 10.88, 3.66], "Ta85": [6.51, 4.14, 5.97], "Ta87": [8.96, 2.24, 10.99], "Ta89": [9.65, 4.67, 1.23], "Ta90": [2.67, 1.26, 3.65], "Ta93": [5.36, 8.04, 2.17], "Ta94": [10.48, 2.27, 4.86], "Ta95": [8.41, 9.91, 1.81], "Ta96": [1.48, 7.94, 2.78], "Ta97": [0.62, 8.21, 6.17], "Ta104": [6.49, 7.54, 5.53], "Cr105": [9.4, 6.11, 4.67]}}, {"charge": "−2", "unpaired_electrons": 3, "carriers": "on or beside the defect", "lowest_of_the_charges_tried_at_fermi_levels": "above 2.17 eV and below 3.59 eV", "formation_energy_in_r2scan_ev": 8.33, "correction_included_in_hse06_ev": 0.37, "bonds_of_the_added_Cr": "O at 1.81, O at 1.94, O at 1.98, O at 2.04, O at 2.10 Å", "atoms_with_most_spin": [{"atom": "Cr105", "spin": 2.8}], "other_minima": [{"uncorrected_energy_over_this_in_hse06_ev": 0.06, "unpaired_electrons": 3}], "unpaired_electrons_tried_in_either_method": [1, 3], "starts": {"HSE06": 2, "r²SCAN": 22}, "largest_force_ev_per_angstrom": 0.021, "relaxed_positions_of_atoms_that_moved_over_0.15_angstrom": {"O1": [10.16, 2.72, 6.74], "O2": [6.69, 0.99, 3.13], "O3": [1.57, 7.05, 7.35], "O6": [8.11, 4.08, 11.23], "O9": [7.44, 3.32, 7.51], "O13": [10.91, 9.63, 5.15], "O15": [6.3, 9.4, 5.54], "O16": [6.08, 3.32, 1.49], "O17": [4.31, 12.32, 4.33], "O19": [8.64, 4.75, 5.9], "O21": [2.86, 3.39, 3.6], "O22": [10.7, 4.27, 2.33], "O25": [6.04, 5.85, 6.25], "O26": [0.67, 2.21, 3.75], "O28": [10.18, 6.25, 0.24], "O30": [7.2, 1.29, 10.74], "O32": [1.84, 5.84, 2.91], "O34": [2.67, 1.66, 5.68], "O36": [9.2, 2.89, 9.22], "O38": [11.23, 4.27, 4.7], "O41": [4.72, -0.08, -0.69], "O42": [8.98, 2.5, 3.99], "O47": [10.7, 6.75, 5.92], "O48": [8.02, 4.94, 2.0], "O49": [8.67, 2.31, 1.34], "O51": [10.56, 3.28, -0.13], "O52": [1.45, 3.47, 1.33], "O54": [5.12, 3.0, 6.45], "O58": [6.42, 11.61, 8.6], "O66": [0.35, 9.45, 2.68], "O67": [3.39, 1.17, 1.86], "O68": [6.66, 3.65, 4.22], "O69": [1.69, -0.04, 3.6], "O70": [10.63, 0.42, 5.27], "O71": [8.34, 10.63, 6.95], "O72": [10.82, 6.79, 3.29], "O74": [8.29, 7.08, 4.66], "Ta78": [9.22, 4.1, 7.79], "Ta79": [6.02, 10.98, 4.18], "Ta81": [1.14, 4.14, 3.04], "Ta82": [7.37, 2.64, 2.7], "Ta83": [11.17, 10.77, 3.6], "Ta85": [6.68, 4.12, 6.01], "Ta87": [8.87, 2.16, 10.94], "Ta89": [9.61, 4.67, 0.91], "Ta90": [2.76, 1.51, 3.72], "Ta94": [10.52, 2.44, 4.94], "Ta96": [1.07, 7.64, 2.82], "Ta104": [6.73, 7.47, 5.46], "Cr105": [9.82, 5.83, 4.64]}}, {"charge": "−3", "unpaired_electrons": 4, "carriers": "on or beside the defect", "lowest_of_the_charges_tried_at_fermi_levels": "above 3.59 eV", "formation_energy_in_r2scan_ev": 11.41, "correction_included_in_hse06_ev": 0.69, "bonds_of_the_added_Cr": "O at 1.95, O at 1.95, O at 2.00, O at 2.09 Å", "atoms_with_most_spin": [{"atom": "Cr105", "spin": 3.69}], "unpaired_electrons_tried_in_either_method": [0, 2, 4], "starts": {"HSE06": 1, "r²SCAN": 17}, "largest_force_ev_per_angstrom": 0.012, "relaxed_positions_of_atoms_that_moved_over_0.15_angstrom": {"O1": [10.02, 2.69, 6.74], "O3": [1.34, 6.72, 7.0], "O5": [0.53, 7.39, 9.57], "O9": [7.24, 3.31, 7.79], "O12": [7.01, 8.47, 2.09], "O13": [11.02, 9.65, 5.13], "O16": [6.42, 3.6, 1.8], "O19": [8.38, 4.7, 6.12], "O21": [2.78, 3.08, 3.56], "O22": [10.8, 4.04, 2.53], "O25": [5.76, 5.75, 6.34], "O26": [0.57, 1.45, 3.59], "O28": [10.42, 6.19, -0.16], "O29": [1.08, 8.01, 0.57], "O34": [2.57, 1.42, 5.63], "O35": [10.9, 11.34, 8.21], "O36": [9.13, 2.99, 9.39], "O37": [5.55, 6.28, 1.7], "O38": [11.84, 3.62, 4.86], "O39": [10.53, 8.69, 7.29], "O41": [4.79, -0.03, -0.68], "O42": [9.09, 2.47, 4.06], "O44": [5.44, 4.59, 10.94], "O45": [5.12, 7.42, 4.15], "O46": [7.04, 8.06, 7.44], "O47": [10.59, 6.86, 5.15], "O48": [8.38, 5.6, 2.06], "O49": [8.64, 2.13, 1.48], "O52": [1.62, 3.65, 1.26], "O57": [1.61, 8.09, 4.45], "O58": [6.43, 11.67, 8.6], "O62": [9.21, 8.1, 9.82], "O64": [9.56, 8.69, 0.91], "O65": [7.26, 6.64, 11.09], "O66": [0.21, 9.34, 2.69], "O67": [3.41, 1.08, 1.82], "O68": [6.64, 3.31, 4.5], "O69": [1.96, -0.56, 3.57], "O70": [10.59, 0.29, 5.39], "O71": [8.33, 10.5, 6.95], "O72": [10.89, 6.53, 2.35], "O74": [7.84, 7.06, 4.7], "Ta76": [10.15, 10.42, 6.79], "Ta78": [9.1, 4.09, 7.84], "Ta82": [7.46, 2.48, 2.91], "Ta83": [11.28, 10.86, 3.63], "Ta85": [6.57, 4.05, 6.22], "Ta86": [4.31, 5.73, 9.9], "Ta87": [8.99, 2.26, 11.13], "Ta88": [6.71, 5.18, 0.7], "Ta89": [9.94, 4.95, 1.11], "Ta90": [2.7, 1.18, 3.67], "Ta94": [10.61, 2.24, 5.04], "Ta96": [1.13, 7.69, 2.61], "Ta97": [0.45, 8.01, 5.94], "Ta98": [10.7, 8.08, 10.99], "Ta104": [6.36, 7.41, 5.57], "Cr105": [9.38, 6.49, 3.66]}}]}